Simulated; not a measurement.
{"formula": "ZnBeSi2N4", "space_group": "I-4", "property": "point defect", "of": {"defect": "Li on Zn's site"}, "method": {"name": "DD-RSH-CAM supercell at one k-point, with the atoms held where r²SCAN left them after a search in PBEsol, and corrected for its size", "program": "VASP 6.6.1, with our DFT code for the band gap and the permittivities, and pydefect 0.10.1 for the correction", "known_error": "Four deep acceptors' levels were 0.4 to 1.2 eV deeper than measured."}, "notes": ["Charges from +1 to −1 were calculated, in a supercell of 96 atoms whose images lie 9.9 Å apart. There, at one mean-value k-point, away from Γ, VASP relaxed eight defect structures with PBEsol, and then, with r²SCAN, the best at each charge that the defect held. A relaxation stops, often at its first step in the second functional, once it is predicted to gain under 4 meV more in the first or 8 meV in the second, and that gain is counted. One that runs out of steps may have up to 50 meV left. The size correction (after Kumagai and Oba) uses a static permittivity of 8.7 to 9.1 by axis.", "Only the nearest neighbours are listed, so longer bonds may be left out.", "The remaining notes are on the crystal's structure and ground state.", "The gap in r²SCAN is typically 20 to 30% too narrow, by our tests."], "values": {"host_band_gap_eV": 5.6, "stable_charges": [0, -1], "further_charges_may_be_stable": true, "transition_levels": [{"charges": "0/-1", "above_valence_band_eV": 1.4, "below_conduction_band_eV": 4.2}]}, "structure": {"cell": {"a": 4.24, "c": 8.256}, "sites": [["Zn", "2a", 0, 0, 0], ["Be", "2c", 0, 0.5, 0.25], ["Si", "2b", 0, 0, 0.5], ["Si", "2d", 0, 0.5, 0.75], ["N", "8g", 0.219, 0.2311, 0.6336]], "relaxed_in": "r²SCAN", "starting_structure": "a calculated one from the Open Quantum Materials Database"}, "ground_state": {"method": "r²SCAN", "program": "our DFT code", "energy_above_hull_meV_per_atom": 51, "magnetic_order": "none"}, "notes_on_the_results": {"notes": ["VASP then ran DD-RSH-CAM on three of the defect's structures and on the perfect cell, with the atoms held. Those are the states that were stable in r²SCAN or might become so, and the hybrid hasn't tested any other charge. The valence-band top is the perfect cell's highest level, moved by r²SCAN's step from its k-point to the true top, and the gap of 5.6 eV is DD-RSH-CAM's by our DFT code. DD-RSH-CAM's share of exact exchange falls from 100% at short range to 22% at long range, which is the inverse of the crystal's electronic permittivity, and is half way between at 0.3 Å.", "As the Fermi level rises through the gap, the defect's charge goes from 0 to −1. (0/−1) lies 1.40 eV above the valence-band top and 4.20 eV below the conduction-band bottom. No positive state was found to be stable in the gap (but no starting structure put a second hole into the first one's distortion).", "Counting from the valence-band top, the study from r²SCAN's energies, in HSE06's gap of 4.8 eV, has (0/−1) at 1.03 eV. That puts (0/−1) 3.76 eV below HSE06's conduction-band bottom. That study's energy at a charge of 0 isn't plain r²SCAN's, whose self-interaction tends to spread a carrier. The trapped hole's energy is taken from its orbital, as calculated in the same structure without that carrier.", "At a charge of −1, it has 4 N at 1.97 Å, where Zn had 4 N at 1.98 Å. At a charge of 0, with one unpaired electron and 64% of the atoms' spin on one N, it has 4 N at 1.93 to 2.18 Å, where Zn had 4 N at 1.98 Å.", "With self-interaction taken out, the study in r²SCAN traps a hole 1.03 eV from the valence-band top, at a charge of 0. Methods can differ by half an eV or more on such a carrier, even on one structure."]}, "run_times": {"this_property": ["Our DFT code, r²SCAN DFPT permittivity and Born charges with their ground state (8 atoms, 128 k-points, further k-points of its own for the field's response): 13 s on 4 vCPUs (AMD EPYC).", "Our DFT code, RPA@r²SCAN dielectric matrix at one q-point with its ground state (8 atoms, 9 k-points, 666 empty bands, 150 eV screening cutoff): 22 s on 4 vCPUs (Intel Xeon).", "Our DFT code, DD-RSH-CAM single point (8 atoms, 75 k-points): 11 s on 16 vCPUs (AMD EPYC).", "Our DFT code, DD-RSH-CAM's screened stand-in single point with band energies (8 atoms, 75 k-points, bands at 3 k-points): 25 s on 16 vCPUs (AMD EPYC).", "Our DFT code, r²SCAN single point (8 atoms, 128 k-points): 6 s on 4 vCPUs (Intel Xeon Platinum 8259CL).", "Our DFT code, HSE06 single point with band energies (8 atoms, 75 k-points, bands at 3 k-points): 19 s on 16 vCPUs (AMD EPYC).", "Our DFT code, r²SCAN single point with band energies (8 atoms, 245 k-points, bands at 4 k-points): 7 s on 4 vCPUs (AMD EPYC).", "Our DFT code, r²SCAN DFPT Γ-point phonons, permittivity and Born charges with their ground state (8 atoms, 128 k-points, further k-points of its own for the field's response): 12 s on 16 vCPUs (AMD EPYC).", "pydefect, finite-size charge corrections, 11 runs: 2 to 3 s each on 4 vCPUs, summing to 27 s.", "Its runs, timed or not, include those on the perfect crystal, and the semilocal search for the defect's structures."]}}